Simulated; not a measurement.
{"material": "amorphous Ta₈₈Si₁₂ oxide", "nominal_atomic_percent": {"O": 70.93, "Si": 3.49, "Ta": 25.58}, "how_its_cells_were_made": "The learned potential PET-MAD-S 1.6 cooled 6 melts of about 102 atoms (starting temperature 4200 to 4500 K) at 92 to 99 K/ps, with its pressure corrected to DFT's, to 45% of their starting temperature, and then to 300 K in a few ps. VASP, in r²SCAN+rVV10 without spin, then relaxed each glass's atoms and volume at 0 K. Springs kept the hot anions from pairing. So fast a quench leaves more disorder than a real glass has, and the composition may really crystallise or unmix.", "cells": 6, "density": {"method": "The volume that VASP's r²SCAN+rVV10 gave after the learned potential's quench.", "known_error": "It was 4% from the measured density (root mean square) in 45 oxide glasses and dense films.", "g_per_cm3": 6.82}, "thermal_conductivity": {"method": "Calculated by the harmonic theory of Allen and Feldman, in r²SCAN+rVV10 without spin, by our plane-wave PAW DFT code. That relaxed each cell's atoms again at its volume, to 0.003 eV/Å, and found its force constants by perturbation theory, at 500 eV and Γ. They were interpolated to 4×4×4 wavevectors, with the long-ranged forces of the Born charges. A mode's diffusivity sums its couplings to the others by the heat flux, and we gave that sum's delta function a Gaussian's standard deviation of 1.1 meV, which is four spacings of the lower half of the modes. The modes have Bose–Einstein statistics, and the structure is frozen at every temperature. Anharmonicity, the long free paths of sound waves, any electrons' heat and a film's interfaces are left out.", "known_error": "It usually reads low, and it failed its check on films. For about 55 bulk oxide glasses at room temperature, it gave a median 0.8 of the measured value, and 0.65 to 1.1 for eight in ten. About a quarter of those were measured as diffusivities, which we multiplied by our own heat capacities. For 19 oxide and nitride films the median was 0.8 too, but that range was 0.5 to 1.6, and it predicted the changes between one laboratory's films no better than assuming none. In–Zn and In–Ga–Zn oxides read 0.45 to 0.75, and no oxide of Hf or Zr could be checked. Other temperatures are nearly unchecked, and the cold values can be much lower still, as Si₃N₄'s was at 100 K.", "numerical_tests": "In tests on three to fourteen oxide cells each, other k-points, a higher cutoff or HSE06 moved the value at 300 K by under 2%. Twice the atoms moved Al₂O₃'s by 2%, and SiO₂'s by −1 ± 8%. VASP's force constants, with our own sum, agreed within 3% in two cells.", "cautions": ["Some of these results are doubtful; see the notes after them."], "at_300_k_w_per_m_k": 0.641, "its_standard_error_over_the_cells": 0.01, "by_cell_at_300_k_w_per_m_k": {"1": 0.663, "2": 0.647, "3": 0.639, "4": 0.679, "5": 0.597, "6": 0.624}, "thermal_diffusivity_at_300_k_mm2_per_s": 0.306, "by_temperature_w_per_m_k": {"100 K": 0.351, "150 K": 0.463, "200 K": 0.541, "250 K": 0.598, "300 K": 0.641, "400 K": 0.7, "500 K": 0.735, "600 K": 0.758}, "notes_on_the_results": {"cautions": ["In cells 1, 2, 3 and 6, some interpolated modes away from Γ are imaginary, and are left out."]}}, "minimum_thermal_conductivity": {"method": "Cahill and Pohl's formula, for comparison, with the speeds of sound from Voigt's averages of VASP's r²SCAN+rVV10 elastic constants. For those a learned potential proposed how the ions follow a strain.", "known_error": "For about 75 oxides and nitrides, the value at 300 K was a median 1.0 times the measured one, and 0.7 to 1.6 for eight in ten. Such cells' Young's moduli average about a fifth under the measured ones, so the speeds are probably a tenth low.", "longitudinal_and_transverse_speeds_km_per_s": [3.92, 2.23], "at_300_k_w_per_m_k": 0.74, "at_high_temperature_w_per_m_k": 0.79}, "thermodynamics": {"method": "Our harmonic sums over the same r²SCAN+rVV10 modes of our DFT code, at constant volume.", "known_error": "They weren't checked against measurements. They leave out anharmonicity, expansion, the glass transition and the configurational entropy.", "heat_capacity_j_per_g_k": {"100 K": 0.133, "150 K": 0.195, "200 K": 0.242, "250 K": 0.279, "300 K": 0.307, "400 K": 0.345, "500 K": 0.369, "600 K": 0.383}, "vibrational_entropy_at_300_k_j_per_k_and_mole_of_atoms": 19.9, "zero_point_energy_mev_per_atom": 74.9}, "vibrations": {"method": "Our sums over the same harmonic r²SCAN+rVV10 modes and Allen–Feldman diffusivities of our DFT code, with the cells pooled. A participation ratio is 1 where all atoms share a mode's energy equally.", "known_error": "They weren't checked against measurements. In four cells of various glasses, VASP's wavenumbers agreed within about 5 cm⁻¹ (root mean square). So small a cell describes the lowest band poorly, and overstates a localised mode's participation ratio.", "columns": ["per cent of the modes", "their mean diffusivity in mm²/s", "per cent of the conductivity at 300 K", "their mean participation ratio at Γ", "per cent of the infrared intensity at Γ, by the Born charges of every cell"], "by_wavenumber_per_cm": {"0 to 100": [10.8, 0.538, 26.2, 0.26, 0.6], "100 to 200": [17.0, 0.344, 25.4, 0.36, 3.9], "200 to 300": [16.2, 0.291, 18.9, 0.4, 9.8], "300 to 400": [13.8, 0.263, 13.0, 0.35, 12.1], "400 to 500": [11.0, 0.159, 5.5, 0.23, 8.5], "500 to 600": [6.8, 0.128, 2.3, 0.14, 12.4], "600 to 700": [8.5, 0.201, 3.6, 0.18, 26.9], "700 to 800": [4.0, 0.247, 1.7, 0.17, 12.2], "800 to 900": [4.0, 0.353, 1.9, 0.21, 6.8], "900 to 1000": [4.7, 0.25, 1.2, 0.19, 3.7], "1000 to 1100": [2.7, 0.122, 0.3, 0.1, 2.5], "1100 to 1200": [0.4, 0.035, 0.0, 0.02, 0.5]}}, "dielectric_response": {"method": "Perturbation theory in r²SCAN+rVV10 by our DFT code, on a shifted 2×2×2 mesh, with the ions' part from the harmonic modes at Γ. One soft mode can dominate that part in a cell, so these are medians over every cell.", "known_error": "These weren't themselves checked against measurements. In 356 oxide cells both constants were a median 2% above those of a method in VASP, whose static constant erred by about 25% against measured oxides. That one was 1.6 to 1.8 times too high for five of nine films with much La or Zr, and only 0.4 to 0.6 of the four highest measured constants, those of Nb₂O₅, SrTa₂O₆, LaLuO₃ and a bismuth borate.", "electronic_dielectric_constant": 3.98, "static_dielectric_constant": 16.9, "mean_born_charges_e": {"O": -2.42, "Si": 3.9, "Ta": 6.19}}, "run_times": ["r²SCAN+rVV10 relaxation, perturbation theory with a field and Allen–Feldman sums in our DFT code, 6 runs (100 to 103 atoms): 564 to 734 s each on 16 vCPUs (AMD EPYC)."]}